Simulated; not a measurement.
{"formula": "AlF3", "space_group": "R-3c", "property": "elastic stiffness", "method": {"name": "r²SCAN, from the stresses under strains of about 1% with the atoms relaxed, at 0 K", "program": "dft", "known_error": "In our tests of r²SCAN on semiconductors and insulators without moments, the bulk modulus was typically 6% from the measured one (167 crystals), and the shear modulus 4%, mostly too high (57)."}, "notes": ["The constants are the independent ones, in Voigt's notation, with x along a and y in the plane of a and b.", "The first three moduli are a polycrystal's, as Hill's means of Reuss's and Voigt's bounds, and they give the sound speeds and the Debye temperature. The hydrostatic bulk modulus is a single crystal's, in the limit of zero pressure. The minimum conductivity is Cahill's estimate of what vibrations alone would carry in the same solid fully disordered, at high temperature, and isn't the crystal's.", "An elastically stable crystal can still have unstable vibrations.", "The remaining notes are on the crystal's structure and ground state.", "The gap of a halide in r²SCAN is typically 25 to 35% too narrow, by our tests."], "caution": "Some of these results are doubtful; see the notes after them.", "values": {"bulk_modulus_GPa": 45.0, "shear_modulus_GPa": 69.1, "young_modulus_GPa": 137, "poisson_ratio": -0.01, "elastically_stable": true, "elastic_constants_GPa": {"C11": 119, "C12": -44.4, "C13": 34.3, "C33": 190, "C44": 86.4, "C14": -32.0}, "density_g_per_cm3": 3.25, "hydrostatic_bulk_modulus_GPa": 37.1, "bulk_modulus_bounds_GPa": [37.1, 52.9], "shear_modulus_bounds_GPa": [60.5, 77.8], "universal_anisotropy_index": 1.9, "bulk_over_shear_modulus": 0.65, "young_moduli_along_x_y_z_GPa": [85.9, 85.9, 159], "linear_compressibilities_along_x_y_z_per_TPa": [13.2, 13.2, 0.49], "longitudinal_sound_speed_km_per_s": 6.5, "transverse_sound_speed_km_per_s": 4.61, "mean_sound_speed_km_per_s": 5.0, "debye_temperature_K": 675, "minimum_lattice_thermal_conductivity_W_per_m_K": 1.8}, "measured": ["Measured: bulk modulus 53.06 GPa (powder, 295 K, diamond-anvil X-ray diffraction).", "Measured: density 3.1 g/cm³ (trigonal).", "Measured: density 3.07 g/cm³ (288 to 298 K)."], "structure": {"cell": {"a": 4.883, "c": 12.482}, "sites": [["Al", "6b", 0, 0, 0], ["F", "18e", 0.4134, 0, 0.25]], "relaxed_in": "r²SCAN", "starting_structure": "a measured one from the Crystallography Open Database"}, "ground_state": {"method": "r²SCAN", "program": "dft", "energy_above_hull_meV_per_atom": 0, "magnetic_order": "none"}, "notes_on_the_results": {"notes": ["The crystal is so anisotropic that its polycrystal's bulk modulus, and what follows from that, is only a rough guide."]}, "run_times": {"this_property": ["r²SCAN relaxation in a fixed cell for the elastic constants, 2 runs (8 atoms, 6×6×6 k-mesh): 7 s (4 steps) and 15 s (5 steps) on 16 vCPUs.", "r²SCAN relaxation in a fixed cell for the elastic constants, 3 runs (8 atoms, 6×6×6 k-mesh): from 3 s (1 step) to 29 s (4 steps) on 4 vCPUs (AMD EPYC), summing to 61 s.", "Together these used 9.9 vCPU-minutes."]}}